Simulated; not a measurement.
{"material": "amorphous B₇₀H₂₁N₉ at 2.498 g/cm³", "family": "covalent amorphous films", "design": {"base": "B", "second": "H", "second_percent": 21, "third": "N", "third_percent": 9, "fourth": null, "fourth_percent": 0, "packing": 105}, "nominal_atomic_percent": {"B": 70.0, "H": 21.0, "N": 9.0}, "method": "One cell of this glass, which learned potentials quenched from the melt and DFT then relaxed. One cell's values scatter about the glass's. Springs hindered gas molecules from forming while it was hot, and where there is Si they also hinder any O from bonding to C or H. The density is an input. So fast a quench leaves far more dangling bonds than a real film has, and the composition may really crystallise or unmix. VASP then calculated the cells in r²SCAN+rVV10 at one k-point, without spin. A cell counts as relaxed if no force is over 0.15 eV/Å. A learned potential proposes how the ions follow a strain or a field, and directions in which it slides are pinned. That can leave one cell's modulus a fifth too high. The moduli are Voigt's averages, an upper bound. Neighbours are counted within 0.4 Å of the sum of their covalent radii but not across four-membered rings, and their means are over the atoms other than hydrogen. The mean bond length averages each kind of bond's median, and leaves out bonds to hydrogen. The formation energy is from the elements' crystals and molecules, whose runs had their own cutoff and k-meshes, with no correction. The electrons' responses are plain r²SCAN's. The spectrum is of independent electrons on a finer mesh, with the empty bands raised by HSE06's shift. The index is at 633 nm, from ε∞ in a finite field, with that spectrum's dispersion. A defect's absorption can pull a cell's index below √ε∞.", "check_against_measurements": {"summary": "Against measurements on deposited films, at their measured densities, this method's mean error, and its root-mean-square error in a change, were: Young's modulus 15% high and 31% (9 cases, and 4 with no value); index 31% high and 76% (10 cases, and 7 with no value); dielectric constant κ 4% low and 23% (13 cases, and 1 with no value). Over amorphous materials of all sorts, they were 1% high and 2% for 50 bond lengths, and 1% high and 13% for 53 coordination numbers. The index did no better than predicting no change. No formation energy or thermal conductivity was compared.", "properties": {"Young's modulus": {"bar": "missed, with an error in a change of 31%, against a bar of 22% and 143% for predicting no change", "least_change_taken_as_resolved": "37%"}, "dielectric constant κ": {"bar": "missed, with an error in a change of 23%, against a bar of 15% and 40% for predicting no change", "least_change_taken_as_resolved": "27%"}, "mean bond length": {"bar": "missed, with an error in a change of 2.7% among films, against a bar of 2% and 22% for predicting no change", "least_change_taken_as_resolved": "4%"}, "mean coordination number": {"bar": "missed, with an error in a change of 13% (15% among films), against a bar of 10% and 69% for predicting no change", "least_change_taken_as_resolved": "17%"}}, "failed": {"refractive index": "an error in a change of 76%, against a bar of 3.5% and 18% for predicting no change"}}, "atoms_in_the_cell": {"B": 83, "H": 25, "N": 10}, "density_g_per_cm3": 2.498, "youngs_modulus_gpa": 329.734, "mean_coordination": 5.624, "mean_bond_length_angstrom": 1.729, "formation_energy_ev_per_atom": 0.081, "pressure_gpa": 18.899, "bulk_modulus_gpa": 222.831, "shear_modulus_gpa": 131.538, "hse06_gap_between_levels_at_gamma_ev": 0.864, "failures": ["It gave no response to a field. Its ε∞ was very uneven or far too large, as a level in the gap can make it, and is left out."], "structure_from_the_learned_potential": {"cubic_cell_side_angstrom": 8.906, "positions_angstrom": {"B": [[8.435, 5.527, 0.626], [2.456, 1.557, 8.58], [8.172, 0.028, 2.533], [5.861, 7.353, 7.491], [3.232, 8.094, 3.402], [1.074, 2.284, 3.197], [4.148, 4.778, 2.496], [5.614, 0.817, 2.468], [3.104, 8.186, 0.637], [0.348, 8.065, 6.818], [7.448, 4.269, 4.613], [0.247, 8.388, 3.855], [5.255, 3.438, 2.909], [3.719, 7.711, 7.884], [2.224, 5.855, 0.997], [0.916, 0.59, 2.479], [5.082, 1.154, 6.382], [4.497, 7.333, 1.469], [7.895, 5.552, 7.655], [1.101, 5.245, 8.902], [6.061, 7.976, 5.925], [6.745, 1.803, 6.386], [2.307, 4.918, 2.405], [0.009, 5.182, 4.949], [5.799, 5.297, 2.751], [1.674, 1.348, 5.992], [8.688, 3.585, 5.652], [6.483, 2.302, 2.45], [5.956, 6.812, 2.054], [3.546, 6.551, 0.367], [1.724, 5.27, 4.605], [6.488, 8.497, 8.557], [1.925, 4.1, 0.936], [2.572, 0.197, 2.172], [7.974, 0.557, 6.608], [0.556, 2.242, 4.939], [5.6, 4.538, 8.857], [8.636, 6.251, 2.209], [6.833, 6.297, 6.535], [1.433, 6.519, 2.342], [2.828, 1.988, 2.958], [7.979, 7.316, 3.315], [0.869, 3.661, 2.291], [7.043, 3.409, 6.086], [5.927, 8.353, 1.236], [7.091, 1.141, 8.047], [0.187, 0.515, 5.322], [0.629, 8.098, 8.887], [0.717, 6.68, 0.811], [8.015, 1.799, 0.304], [5.087, 8.769, 7.514], [6.948, 3.942, 3.007], [6.508, 4.612, 7.274], [3.625, 3.22, 2.076], [2.037, 7.821, 4.775], [6.798, 0.492, 5.353], [8.736, 1.18, 3.764], [4.244, 8.58, 4.534], [4.397, 0.141, 1.335], [8.898, 0.54, 0.977], [4.12, 2.063, 8.531], [3.031, 2.909, 0.583], [6.253, 6.903, 3.746], [4.776, 4.039, 7.433], [6.236, 4.967, 5.621], [3.82, 1.836, 4.36], [6.974, 0.987, 3.595], [0.327, 4.955, 6.652], [1.682, 0.461, 0.724], [0.715, 5.167, 3.165], [2.191, 2.515, 4.535], [5.002, 5.651, 1.18], [3.844, 0.399, 8.549], [8.26, 4.54, 2.118], [0.225, 3.95, 0.706], [6.667, 8.312, 2.719], [8.111, 8.757, 8.212], [8.096, 3.842, 7.358], [1.667, 7.951, 3.111], [5.398, 0.805, 0.147], [8.528, 6.521, 6.313], [7.44, 6.096, 4.901], [3.981, 0.683, 2.938]], "H": [[7.476, 6.026, 8.891], [2.96, 7.651, 7.003], [3.542, 2.516, 6.7], [5.592, 6.442, 8.171], [1.792, 2.951, 7.185], [2.366, 4.574, 7.469], [4.325, 5.388, 3.554], [4.385, 4.111, 8.707], [0.519, 2.514, 8.139], [1.362, 8.022, 7.878], [5.127, 5.089, 5.232], [5.786, 2.389, 4.626], [3.806, 6.247, 8.119], [1.936, 6.111, 7.194], [4.043, 4.831, 6.913], [2.816, 4.023, 5.889], [7.235, 2.228, 1.379], [3.803, 7.161, 2.8], [6.393, 2.065, 7.59], [3.382, 4.245, 4.423], [5.304, 2.106, 0.272], [6.13, 3.655, 0.524], [3.113, 6.295, 5.77], [4.874, 3.614, 4.992], [4.69, 6.63, 5.063]], "N": [[4.169, 0.816, 5.336], [1.847, 1.949, 7.277], [1.485, 8.76, 5.871], [4.458, 2.562, 7.139], [1.559, 5.201, 7.465], [2.518, 3.998, 4.913], [4.935, 2.866, 4.305], [2.344, 6.426, 5.13], [5.22, 7.464, 4.805], [8.624, 3.024, 8.567]]}}, "structure_relaxed_by_dft": {"cubic_cell_side_angstrom": 8.906, "positions_angstrom": {"B": [[8.438, 5.514, 0.606], [2.533, 1.528, 8.566], [8.126, 0.095, 2.51], [6.102, 7.331, 7.552], [3.252, 8.054, 3.304], [1.053, 2.278, 3.201], [4.158, 4.812, 2.567], [5.585, 0.89, 2.308], [2.914, 8.499, 0.439], [0.296, 8.074, 6.693], [7.442, 4.223, 4.647], [0.23, 8.399, 3.77], [5.242, 3.479, 2.994], [3.6, 7.733, 7.886], [2.244, 5.871, 0.979], [0.898, 0.606, 2.459], [5.21, 0.736, 6.158], [4.515, 7.312, 1.548], [7.94, 5.51, 7.642], [1.119, 5.242, 8.867], [5.918, 8.092, 5.975], [6.64, 1.781, 6.434], [2.318, 4.904, 2.381], [8.901, 5.172, 4.948], [5.846, 5.315, 2.829], [2.322, 1.03, 6.03], [8.698, 3.533, 5.658], [6.474, 2.368, 2.434], [6.007, 6.836, 2.167], [3.432, 6.792, 0.413], [1.76, 5.213, 4.563], [6.361, 8.544, 8.629], [1.925, 4.086, 0.929], [2.572, 0.207, 2.111], [7.894, 0.418, 6.414], [0.566, 2.201, 4.948], [5.605, 4.662, 0.024], [8.637, 6.248, 2.178], [6.868, 6.244, 6.562], [1.438, 6.505, 2.32], [2.797, 1.981, 2.957], [7.967, 7.357, 3.238], [0.859, 3.651, 2.283], [7.02, 3.366, 6.148], [5.887, 8.34, 1.299], [7.003, 1.144, 8.181], [0.254, 0.433, 5.267], [0.512, 8.131, 8.801], [0.713, 6.712, 0.764], [7.933, 1.911, 0.34], [5.018, 8.525, 7.396], [6.963, 3.958, 3.06], [6.532, 4.612, 7.328], [3.626, 3.238, 2.125], [2.303, 7.749, 4.744], [6.638, 0.569, 5.259], [8.746, 1.181, 3.753], [4.04, 8.473, 4.638], [4.303, 0.129, 1.334], [8.768, 0.59, 0.948], [4.176, 2.178, 8.515], [2.994, 2.853, 0.662], [6.254, 6.917, 3.85], [4.696, 4.367, 7.518], [6.228, 4.904, 5.675], [3.799, 1.782, 4.343], [6.955, 1.039, 3.531], [0.357, 4.921, 6.637], [1.533, 0.594, 0.733], [0.691, 5.162, 3.159], [2.172, 2.495, 4.511], [5.147, 5.706, 1.287], [4.079, 0.493, 8.512], [8.241, 4.528, 2.098], [0.235, 3.934, 0.687], [6.625, 8.348, 2.783], [7.902, 8.592, 8.013], [8.122, 3.798, 7.349], [1.69, 7.906, 3.102], [5.556, 1.077, 0.439], [8.556, 6.49, 6.23], [7.392, 6.039, 4.914], [3.99, 0.689, 3.001]], "H": [[7.5, 6.004, 8.845], [2.822, 7.603, 7.019], [4.07, 2.597, 6.444], [5.707, 6.484, 8.268], [1.863, 2.741, 7.036], [2.35, 4.432, 7.476], [4.105, 5.453, 3.606], [4.368, 4.44, 8.785], [0.535, 2.438, 8.125], [1.255, 8.025, 7.797], [5.131, 4.985, 5.243], [5.774, 2.26, 4.577], [3.846, 6.449, 8.195], [2.045, 6.014, 7.138], [4.149, 5.277, 6.971], [2.755, 3.945, 5.905], [7.319, 2.427, 1.439], [3.925, 7.101, 2.777], [6.103, 1.854, 7.546], [3.432, 4.195, 4.478], [5.201, 2.387, 0.402], [6.11, 3.704, 0.513], [3.252, 6.068, 5.635], [4.91, 3.481, 5.097], [4.729, 6.556, 5.18]], "N": [[3.839, 0.804, 5.518], [1.945, 1.76, 7.241], [1.579, 8.672, 5.766], [4.268, 3.026, 7.323], [1.607, 5.136, 7.436], [2.539, 3.951, 4.909], [4.924, 2.795, 4.345], [2.437, 6.32, 5.087], [5.148, 7.431, 4.86], [8.667, 3.008, 8.522]]}}, "run_times": ["melt and quenches on learned NEPs in LAMMPS, and an anneal on PET-MAD-S 1.6, 6 runs (114 to 120 atoms): 4,808 to 7,429 s each on 4 vCPUs (AMD EPYC, Intel Xeon).", "r²SCAN+rVV10 relaxation in VASP, 6 runs (114 to 120 atoms): 490 to 1,212 s each on 16 vCPUs (AMD EPYC, Intel Xeon).", "r²SCAN response to a field in VASP, 2 runs (118 to 120 atoms): 1,099 to 1,568 s each on 16 vCPUs (AMD EPYC).", "r²SCAN+rVV10 force constants in VASP, with no result: 444 s on 16 vCPUs (AMD EPYC).", "r²SCAN+rVV10 elastic constants in VASP, with no result, 2 runs: 453 to 458 s each on 16 vCPUs (AMD EPYC).", "HSE06 levels in VASP, 4 runs (114 to 120 atoms): 58 to 97 s each on 16 vCPUs (AMD EPYC).", "r²SCAN optical spectrum in VASP, 4 runs (114 to 120 atoms): 183 to 309 s each on 16 vCPUs (AMD EPYC, Intel Xeon).", "r²SCAN response to a field in VASP, with no result, 2 runs: 1,350 to 2,347 s each on 16 vCPUs (AMD EPYC, Intel Xeon).", "r²SCAN+rVV10 elastic constants in VASP, 4 runs (114 to 118 atoms): 697 to 1,719 s each on 16 vCPUs (AMD EPYC, Intel Xeon).", "r²SCAN+rVV10 force constants in VASP (118 atoms): 853 s on 16 vCPUs (AMD EPYC)."]}